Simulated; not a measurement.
{"formula": "BaAsF5", "space_group": "Pbcm", "property": "shifts of the vibrations at Γ with pressure", "method": {"name": "harmonic modes at Γ, from force constants by perturbation theory in r²SCAN, in cells with 2% less and more volume, with the shape and atoms relaxed", "program": "The DFT code, with our own scripts for the modes and their slopes", "known_error": "In our tests on 14 insulators without moments, half of 62 measured slopes, all under 10 cm⁻¹ per GPa, were met within 0.4, and nine in ten within 1.1."}, "notes": ["A Grüneisen parameter is −d ln ν/d ln V, and a slope is that times the frequency over the bulk modulus, both at zero pressure and 0 K.", "Under 50 cm⁻¹ neither a Grüneisen parameter nor a slope counts as a value, since a small error in the forces can change them much.", "In our tests, two codes' Grüneisen parameters differed by up to 0.15 for lines above 170 cm⁻¹, and mostly by up to 0.4 for those from 90 to 150, and none under 90 was compared. For a line near 90 cm⁻¹ that pressure softens fast, they were −5.9 and −4.4.", "Polar modes are taken at their transverse frequencies.", "The remaining notes are on the crystal's structure and ground state.", "The gap of a halide in r²SCAN is typically 25 to 35% too narrow, by our tests."], "structure": {"cell": {"a": 4.672, "b": 9.219, "c": 11.017}, "sites": [["Ba", "4c", -0.016, 0.25, 0], ["As", "4d", 0.3785, 0.5636, 0.25], ["F", "4d", 0.1123, 0.7053, 0.25], ["F", "8e", 0.1223, 0.011, 0.6214], ["F", "8e", 0.4678, 0.1877, 0.12]], "relaxed_in": "r²SCAN", "starting_structure": "a guess, made by putting other elements into another crystal's structure, and relaxing or resizing it with learned potentials"}, "values": {"highest_mode_slope_cm-1_per_GPa": 0.7, "highest_mode_gruneisen_parameter": 0.03, "least_gruneisen_parameter_of_modes_from_50_cm-1": -0.3, "modes": [{"frequency_cm-1": 36, "symmetry": "Ag", "allowed_in": "Raman", "gruneisen_parameter": null, "slope_cm-1_per_GPa": null, "kinetic_energy_and_motion": "Ba 46%, F 34%, As 20%"}, {"frequency_cm-1": 43, "symmetry": "B1g", "allowed_in": "Raman", "gruneisen_parameter": null, "slope_cm-1_per_GPa": null, "kinetic_energy_and_motion": "F 58%, As 34%"}, {"frequency_cm-1": 53, "symmetry": "B2g", "allowed_in": "Raman", "gruneisen_parameter": 0.8, "slope_cm-1_per_GPa": 1.5, "kinetic_energy_and_motion": "Ba 52%, As 27%, F 21%"}, {"frequency_cm-1": 55, "symmetry": "B1u", "allowed_in": "infrared", "gruneisen_parameter": 0.2, "slope_cm-1_per_GPa": 0.4, "kinetic_energy_and_motion": "Ba 55%, F 43%"}, {"frequency_cm-1": 63, "symmetry": "Ag", "allowed_in": "Raman", "gruneisen_parameter": 1.8, "slope_cm-1_per_GPa": 4.4, "kinetic_energy_and_motion": "F 65%, As 33%"}, {"frequency_cm-1": 65, "symmetry": "B1g", "allowed_in": "Raman", "gruneisen_parameter": 1.0, "slope_cm-1_per_GPa": 2.4, "kinetic_energy_and_motion": "F 44%, Ba 28%, As 28%"}, {"frequency_cm-1": 66, "symmetry": "B3u", "allowed_in": "infrared", "gruneisen_parameter": 2.1, "slope_cm-1_per_GPa": 5.3, "kinetic_energy_and_motion": "F 71%, As 27%"}, {"frequency_cm-1": 68, "symmetry": "Au", "allowed_in": "neither Raman nor infrared", "gruneisen_parameter": 0.7, "slope_cm-1_per_GPa": 1.7, "kinetic_energy_and_motion": "Ba 76%, F 21%"}, {"frequency_cm-1": 69, "symmetry": "B3g", "allowed_in": "Raman", "gruneisen_parameter": 0.4, "slope_cm-1_per_GPa": 1.0, "kinetic_energy_and_motion": "Ba 79%, F 21%"}, {"frequency_cm-1": 74, "symmetry": "B2u", "allowed_in": "infrared", "gruneisen_parameter": 4.2, "slope_cm-1_per_GPa": 11.8, "kinetic_energy_and_motion": "F 72%, As 25%"}, {"frequency_cm-1": 81, "symmetry": "B2g", "allowed_in": "Raman", "gruneisen_parameter": 0.8, "slope_cm-1_per_GPa": 2.3, "kinetic_energy_and_motion": "F 78%, Ba 22%; turns AsF₅ groups"}, {"frequency_cm-1": 86, "symmetry": "B1g", "allowed_in": "Raman", "gruneisen_parameter": 1.2, "slope_cm-1_per_GPa": 4.1, "kinetic_energy_and_motion": "F 45%, Ba 36%, As 19%"}, {"frequency_cm-1": 87, "symmetry": "B2u", "allowed_in": "infrared", "gruneisen_parameter": 3.0, "slope_cm-1_per_GPa": 9.9, "kinetic_energy_and_motion": "F 72%, As 22%"}, {"frequency_cm-1": 93, "symmetry": "B2u", "allowed_in": "infrared", "gruneisen_parameter": 1.4, "slope_cm-1_per_GPa": 4.9, "kinetic_energy_and_motion": "F 67%, Ba 21%; turns AsF₅ groups"}, {"frequency_cm-1": 94, "symmetry": "B3g", "allowed_in": "Raman", "gruneisen_parameter": -0.3, "slope_cm-1_per_GPa": -1.0, "kinetic_energy_and_motion": "F 96%; turns AsF₅ groups"}, {"frequency_cm-1": 95, "symmetry": "B1u", "allowed_in": "infrared", "gruneisen_parameter": 1.3, "slope_cm-1_per_GPa": 4.7, "kinetic_energy_and_motion": "F 85%; turns AsF₅ groups"}, {"frequency_cm-1": 100, "symmetry": "Au", "allowed_in": "neither Raman nor infrared", "gruneisen_parameter": 1.5, "slope_cm-1_per_GPa": 5.8, "kinetic_energy_and_motion": "F 93%; turns AsF₅ groups"}, {"frequency_cm-1": 101, "symmetry": "Ag", "allowed_in": "Raman", "gruneisen_parameter": 1.6, "slope_cm-1_per_GPa": 6.3, "kinetic_energy_and_motion": "F 56%, As 27%, Ba 18%; shifts AsF₅ groups"}, {"frequency_cm-1": 102, "symmetry": "B2g", "allowed_in": "Raman", "gruneisen_parameter": 0.6, "slope_cm-1_per_GPa": 2.2, "kinetic_energy_and_motion": "Ba 68%, F 27%"}, {"frequency_cm-1": 104, "symmetry": "B3u", "allowed_in": "infrared", "gruneisen_parameter": 0.8, "slope_cm-1_per_GPa": 3.0, "kinetic_energy_and_motion": "F 46%, As 29%, Ba 25%; shifts AsF₅ groups"}, {"frequency_cm-1": 107, "symmetry": "B1u", "allowed_in": "infrared", "gruneisen_parameter": 1.4, "slope_cm-1_per_GPa": 5.7, "kinetic_energy_and_motion": "F 55%, Ba 44%"}, {"frequency_cm-1": 109, "symmetry": "B1g", "allowed_in": "Raman", "gruneisen_parameter": 2.2, "slope_cm-1_per_GPa": 9.1, "kinetic_energy_and_motion": "F 63%, Ba 29%"}, {"frequency_cm-1": 117, "symmetry": "Au", "allowed_in": "neither Raman nor infrared", "gruneisen_parameter": 0.3, "slope_cm-1_per_GPa": 1.2, "kinetic_energy_and_motion": "F 73%, As 27%; shifts AsF₅ groups"}, {"frequency_cm-1": 117, "symmetry": "Ag", "allowed_in": "Raman", "gruneisen_parameter": 0.9, "slope_cm-1_per_GPa": 4.0, "kinetic_energy_and_motion": "F 50%, Ba 32%, As 18%"}, {"frequency_cm-1": 122, "symmetry": "B3g", "allowed_in": "Raman", "gruneisen_parameter": 0.6, "slope_cm-1_per_GPa": 2.8, "kinetic_energy_and_motion": "F 85%; turns AsF₅ groups"}, {"frequency_cm-1": 124, "symmetry": "B2u", "allowed_in": "infrared", "gruneisen_parameter": 1.4, "slope_cm-1_per_GPa": 6.5, "kinetic_energy_and_motion": "Ba 65%, F 31%"}, {"frequency_cm-1": 126, "symmetry": "B2g", "allowed_in": "Raman", "gruneisen_parameter": 0.8, "slope_cm-1_per_GPa": 3.8, "kinetic_energy_and_motion": "F 77%, Ba 20%; turns AsF₅ groups"}, {"frequency_cm-1": 132, "symmetry": "B3g", "allowed_in": "Raman", "gruneisen_parameter": 0.5, "slope_cm-1_per_GPa": 2.5, "kinetic_energy_and_motion": "As 57%, F 42%; shifts AsF₅ groups"}, {"frequency_cm-1": 132, "symmetry": "Au", "allowed_in": "neither Raman nor infrared", "gruneisen_parameter": 0.9, "slope_cm-1_per_GPa": 4.4, "kinetic_energy_and_motion": "F 70%, Ba 18%; turns AsF₅ groups"}, {"frequency_cm-1": 133, "symmetry": "B3u", "allowed_in": "infrared", "gruneisen_parameter": 1.3, "slope_cm-1_per_GPa": 6.8, "kinetic_energy_and_motion": "F 59%, As 22%, Ba 19%"}, {"frequency_cm-1": 135, "symmetry": "B2u", "allowed_in": "infrared", "gruneisen_parameter": 1.6, "slope_cm-1_per_GPa": 8.3, "kinetic_energy_and_motion": "Ba 49%, F 43%"}, {"frequency_cm-1": 137, "symmetry": "B1g", "allowed_in": "Raman", "gruneisen_parameter": 1.8, "slope_cm-1_per_GPa": 9.3, "kinetic_energy_and_motion": "F 55%, Ba 35%"}, {"frequency_cm-1": 140, "symmetry": "B1u", "allowed_in": "infrared", "gruneisen_parameter": 0.6, "slope_cm-1_per_GPa": 3.3, "kinetic_energy_and_motion": "F 64%, Ba 36%"}, {"frequency_cm-1": 141, "symmetry": "B2g", "allowed_in": "Raman", "gruneisen_parameter": 1.4, "slope_cm-1_per_GPa": 7.4, "kinetic_energy_and_motion": "F 64%, Ba 30%"}, {"frequency_cm-1": 144, "symmetry": "B3u", "allowed_in": "infrared", "gruneisen_parameter": 2.3, "slope_cm-1_per_GPa": 12.8, "kinetic_energy_and_motion": "F 91%"}, {"frequency_cm-1": 156, "symmetry": "B1g", "allowed_in": "Raman", "gruneisen_parameter": 0.9, "slope_cm-1_per_GPa": 5.3, "kinetic_energy_and_motion": "Ba 57%, F 38%"}, {"frequency_cm-1": 165, "symmetry": "Ag", "allowed_in": "Raman", "gruneisen_parameter": 0.9, "slope_cm-1_per_GPa": 5.8, "kinetic_energy_and_motion": "F 93%; bends AsF₅ groups"}, {"frequency_cm-1": 215, "symmetry": "B2g", "allowed_in": "Raman", "gruneisen_parameter": 1.02, "slope_cm-1_per_GPa": 8.4, "kinetic_energy_and_motion": "F 100%; bends AsF₅ groups"}, {"frequency_cm-1": 221, "symmetry": "Au", "allowed_in": "neither Raman nor infrared", "gruneisen_parameter": 0.93, "slope_cm-1_per_GPa": 7.9, "kinetic_energy_and_motion": "F 97%; bends AsF₅ groups"}, {"frequency_cm-1": 228, "symmetry": "B1u", "allowed_in": "infrared", "gruneisen_parameter": 0.94, "slope_cm-1_per_GPa": 8.2, "kinetic_energy_and_motion": "F 90%; bends AsF₅ groups"}, {"frequency_cm-1": 228, "symmetry": "B3u", "allowed_in": "infrared", "gruneisen_parameter": 0.1, "slope_cm-1_per_GPa": 0.8, "kinetic_energy_and_motion": "F 93%; bends AsF₅ groups"}, {"frequency_cm-1": 230, "symmetry": "B1g", "allowed_in": "Raman", "gruneisen_parameter": 0.49, "slope_cm-1_per_GPa": 4.3, "kinetic_energy_and_motion": "F 93%; bends AsF₅ groups"}, {"frequency_cm-1": 230, "symmetry": "B3g", "allowed_in": "Raman", "gruneisen_parameter": 1.0, "slope_cm-1_per_GPa": 8.8, "kinetic_energy_and_motion": "F 92%; bends AsF₅ groups"}, {"frequency_cm-1": 233, "symmetry": "B2g", "allowed_in": "Raman", "gruneisen_parameter": 0.89, "slope_cm-1_per_GPa": 7.9, "kinetic_energy_and_motion": "F 93%; bends AsF₅ groups"}, {"frequency_cm-1": 235, "symmetry": "B1u", "allowed_in": "infrared", "gruneisen_parameter": 1.06, "slope_cm-1_per_GPa": 9.5, "kinetic_energy_and_motion": "F 99%; bends AsF₅ groups"}, {"frequency_cm-1": 237, "symmetry": "Au", "allowed_in": "neither Raman nor infrared", "gruneisen_parameter": 0.83, "slope_cm-1_per_GPa": 7.6, "kinetic_energy_and_motion": "F 98%; bends AsF₅ groups"}, {"frequency_cm-1": 238, "symmetry": "B3g", "allowed_in": "Raman", "gruneisen_parameter": 1.13, "slope_cm-1_per_GPa": 10.3, "kinetic_energy_and_motion": "F 99%; bends AsF₅ groups"}, {"frequency_cm-1": 240, "symmetry": "Ag", "allowed_in": "Raman", "gruneisen_parameter": 0.36, "slope_cm-1_per_GPa": 3.3, "kinetic_energy_and_motion": "F 94%; bends AsF₅ groups"}, {"frequency_cm-1": 247, "symmetry": "B2u", "allowed_in": "infrared", "gruneisen_parameter": 0.3, "slope_cm-1_per_GPa": 2.8, "kinetic_energy_and_motion": "F 87%; bends AsF₅ groups"}, {"frequency_cm-1": 272, "symmetry": "B2u", "allowed_in": "infrared", "gruneisen_parameter": 0.32, "slope_cm-1_per_GPa": 3.4, "kinetic_energy_and_motion": "As 50%, F 50%; stretches As–F antisymmetrically"}, {"frequency_cm-1": 282, "symmetry": "B1u", "allowed_in": "infrared", "gruneisen_parameter": 0.78, "slope_cm-1_per_GPa": 8.4, "kinetic_energy_and_motion": "As 58%, F 37%; stretches As–F antisymmetrically"}, {"frequency_cm-1": 285, "symmetry": "Au", "allowed_in": "neither Raman nor infrared", "gruneisen_parameter": 0.76, "slope_cm-1_per_GPa": 8.3, "kinetic_energy_and_motion": "F 56%, As 44%; stretches As–F antisymmetrically"}, {"frequency_cm-1": 295, "symmetry": "B3u", "allowed_in": "infrared", "gruneisen_parameter": 0.33, "slope_cm-1_per_GPa": 3.8, "kinetic_energy_and_motion": "F 61%, As 39%; bends AsF₅ groups"}, {"frequency_cm-1": 300, "symmetry": "B1g", "allowed_in": "Raman", "gruneisen_parameter": 0.25, "slope_cm-1_per_GPa": 2.9, "kinetic_energy_and_motion": "F 62%, As 36%; bends AsF₅ groups"}, {"frequency_cm-1": 302, "symmetry": "Ag", "allowed_in": "Raman", "gruneisen_parameter": 0.08, "slope_cm-1_per_GPa": 0.9, "kinetic_energy_and_motion": "F 56%, As 44%; stretches As–F antisymmetrically"}, {"frequency_cm-1": 307, "symmetry": "Ag", "allowed_in": "Raman", "gruneisen_parameter": 0.5, "slope_cm-1_per_GPa": 5.9, "kinetic_energy_and_motion": "F 71%, As 28%; bends AsF₅ groups"}, {"frequency_cm-1": 308, "symmetry": "B2u", "allowed_in": "infrared", "gruneisen_parameter": 0.48, "slope_cm-1_per_GPa": 5.6, "kinetic_energy_and_motion": "F 70%, As 28%; bends AsF₅ groups"}, {"frequency_cm-1": 309, "symmetry": "B2g", "allowed_in": "Raman", "gruneisen_parameter": 0.77, "slope_cm-1_per_GPa": 9.1, "kinetic_energy_and_motion": "F 50%, As 44%; stretches As–F antisymmetrically"}, {"frequency_cm-1": 330, "symmetry": "B1g", "allowed_in": "Raman", "gruneisen_parameter": 0.2, "slope_cm-1_per_GPa": 2.6, "kinetic_energy_and_motion": "F 64%, As 34%"}, {"frequency_cm-1": 340, "symmetry": "B1u", "allowed_in": "infrared", "gruneisen_parameter": 0.75, "slope_cm-1_per_GPa": 9.8, "kinetic_energy_and_motion": "F 99%; stretches As–F antisymmetrically"}, {"frequency_cm-1": 348, "symmetry": "B3u", "allowed_in": "infrared", "gruneisen_parameter": 0.27, "slope_cm-1_per_GPa": 3.6, "kinetic_energy_and_motion": "F 81%, As 19%; bends AsF₅ groups"}, {"frequency_cm-1": 359, "symmetry": "B2u", "allowed_in": "infrared", "gruneisen_parameter": 0.57, "slope_cm-1_per_GPa": 7.8, "kinetic_energy_and_motion": "F 98%; bends AsF₅ groups"}, {"frequency_cm-1": 360, "symmetry": "B1g", "allowed_in": "Raman", "gruneisen_parameter": 0.55, "slope_cm-1_per_GPa": 7.5, "kinetic_energy_and_motion": "F 99%; bends AsF₅ groups"}, {"frequency_cm-1": 361, "symmetry": "B2g", "allowed_in": "Raman", "gruneisen_parameter": 0.44, "slope_cm-1_per_GPa": 6.1, "kinetic_energy_and_motion": "F 93%; stretches As–F antisymmetrically"}, {"frequency_cm-1": 361, "symmetry": "Ag", "allowed_in": "Raman", "gruneisen_parameter": 0.51, "slope_cm-1_per_GPa": 7.0, "kinetic_energy_and_motion": "F 100%; bends AsF₅ groups"}, {"frequency_cm-1": 369, "symmetry": "B3g", "allowed_in": "Raman", "gruneisen_parameter": 0.41, "slope_cm-1_per_GPa": 5.8, "kinetic_energy_and_motion": "F 100%; stretches As–F antisymmetrically"}, {"frequency_cm-1": 389, "symmetry": "Au", "allowed_in": "neither Raman nor infrared", "gruneisen_parameter": 0.57, "slope_cm-1_per_GPa": 8.5, "kinetic_energy_and_motion": "F 100%; stretches As–F antisymmetrically"}, {"frequency_cm-1": 395, "symmetry": "B1u", "allowed_in": "infrared", "gruneisen_parameter": 0.6, "slope_cm-1_per_GPa": 9.1, "kinetic_energy_and_motion": "F 97%; bends AsF₅ groups"}, {"frequency_cm-1": 396, "symmetry": "B2g", "allowed_in": "Raman", "gruneisen_parameter": 0.61, "slope_cm-1_per_GPa": 9.3, "kinetic_energy_and_motion": "F 98%; bends AsF₅ groups"}, {"frequency_cm-1": 398, "symmetry": "B3g", "allowed_in": "Raman", "gruneisen_parameter": 0.61, "slope_cm-1_per_GPa": 9.3, "kinetic_energy_and_motion": "F 97%; bends AsF₅ groups"}, {"frequency_cm-1": 400, "symmetry": "B3u", "allowed_in": "infrared", "gruneisen_parameter": 0.6, "slope_cm-1_per_GPa": 9.2, "kinetic_energy_and_motion": "F 90%; stretches As–F antisymmetrically"}, {"frequency_cm-1": 411, "symmetry": "B1g", "allowed_in": "Raman", "gruneisen_parameter": 0.12, "slope_cm-1_per_GPa": 2.0, "kinetic_energy_and_motion": "F 100%; stretches As–F"}, {"frequency_cm-1": 415, "symmetry": "B3u", "allowed_in": "infrared", "gruneisen_parameter": 0.1, "slope_cm-1_per_GPa": 1.6, "kinetic_energy_and_motion": "F 99%; stretches As–F"}, {"frequency_cm-1": 417, "symmetry": "Au", "allowed_in": "neither Raman nor infrared", "gruneisen_parameter": 0.48, "slope_cm-1_per_GPa": 7.6, "kinetic_energy_and_motion": "F 93%; bends AsF₅ groups"}, {"frequency_cm-1": 419, "symmetry": "B2u", "allowed_in": "infrared", "gruneisen_parameter": 0.27, "slope_cm-1_per_GPa": 4.4, "kinetic_energy_and_motion": "F 97%; stretches As–F"}, {"frequency_cm-1": 423, "symmetry": "Ag", "allowed_in": "Raman", "gruneisen_parameter": 0.19, "slope_cm-1_per_GPa": 3.1, "kinetic_energy_and_motion": "F 100%; stretches As–F"}, {"frequency_cm-1": 482, "symmetry": "B3g", "allowed_in": "Raman", "gruneisen_parameter": 0.44, "slope_cm-1_per_GPa": 8.1, "kinetic_energy_and_motion": "F 67%, As 33%; stretches As–F antisymmetrically"}, {"frequency_cm-1": 568, "symmetry": "B2u", "allowed_in": "infrared", "gruneisen_parameter": -0.07, "slope_cm-1_per_GPa": -1.5, "kinetic_energy_and_motion": "F 81%, As 19%; stretches As–F"}, {"frequency_cm-1": 570, "symmetry": "Ag", "allowed_in": "Raman", "gruneisen_parameter": -0.07, "slope_cm-1_per_GPa": -1.5, "kinetic_energy_and_motion": "F 81%, As 19%; stretches As–F"}, {"frequency_cm-1": 582, "symmetry": "B1g", "allowed_in": "Raman", "gruneisen_parameter": 0.0, "slope_cm-1_per_GPa": 0.1, "kinetic_energy_and_motion": "F 79%, As 21%; stretches As–F"}, {"frequency_cm-1": 587, "symmetry": "B3u", "allowed_in": "infrared", "gruneisen_parameter": 0.03, "slope_cm-1_per_GPa": 0.7, "kinetic_energy_and_motion": "F 79%, As 21%; stretches As–F"}], "bulk_modulus_GPa": 26, "percent_change_of_axes_for_1_percent_of_volume": {"a": 0.34, "b": 0.45, "c": 0.21}}, "ground_state": {"method": "r²SCAN", "program": "dft", "energy_above_hull_meV_per_atom": 0, "magnetic_order": "none"}, "notes_on_the_results": {"notes": ["A separate calculation of its harmonic spectrum, by frozen waves, found no imaginary mode at its own wavevectors."]}, "run_times": {"this_property": ["r²SCAN relaxation in a fixed cell, 6 runs (28 atoms, 84 k-points): from 19 s (2 steps) to 43 s (6 steps) on 16 vCPUs (AMD EPYC), summing to 2.6 min.", "r²SCAN DFPT Γ-point phonons with their ground state, 3 runs (28 atoms, 24 k-points): 67 to 91 s each on 16 vCPUs (Intel Xeon), summing to 4.0 min.", "Together these used 1.8 vCPU-hours."]}}